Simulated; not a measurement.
{"formula": "BaNiGe", "space_group": "Pnma", "property": "shifts of the vibrations at Γ with pressure", "method": {"name": "harmonic modes at Γ, from force constants by perturbation theory in r²SCAN, in cells with 2% less and more volume, with the shape and atoms relaxed", "program": "The DFT code, with our own scripts for the modes and their slopes", "known_error": "In our only test on a metal, Sb, the slope was nearly twice the measured one, while in 14 insulators without moments, half of 62 measured slopes, all under 10 cm⁻¹ per GPa, were met within 0.4."}, "notes": ["A Grüneisen parameter is −d ln ν/d ln V, and a slope is that times the frequency over the bulk modulus, both at zero pressure and 0 K.", "Under 50 cm⁻¹ neither a Grüneisen parameter nor a slope counts as a value, since a small error in the forces can change them much.", "In our tests, two codes' Grüneisen parameters differed by up to 0.15 for lines above 170 cm⁻¹, and mostly by up to 0.4 for those from 90 to 150, and none under 90 was compared. For a line near 90 cm⁻¹ that pressure softens fast, they were −5.9 and −4.4.", "In our tests on 20 non-magnetic metals in r²SCAN, 1.5 times the k-points along each axis changed the highest line's Grüneisen parameter by 3% or less in 18, and by 10 and 14% in the other two.", "The k-points can move a metal's low modes far: in our tests a denser mesh raised one by half in one metal, and made a large imaginary one real in another."], "caution": "Some of these results are doubtful; see the notes after them.", "values": {"highest_mode_slope_cm-1_per_GPa": 5.6, "highest_mode_gruneisen_parameter": 0.8, "least_gruneisen_parameter_of_modes_from_50_cm-1": -0.2, "modes": [{"frequency_cm-1": 37, "symmetry": "Au", "allowed_in": "neither Raman nor infrared", "gruneisen_parameter": null, "slope_cm-1_per_GPa": null, "kinetic_energy_and_motion": "Ba 90%"}, {"frequency_cm-1": 44, "symmetry": "B3g", "allowed_in": "Raman", "gruneisen_parameter": null, "slope_cm-1_per_GPa": null, "kinetic_energy_and_motion": "Ba 100%"}, {"frequency_cm-1": 46, "symmetry": "B1u", "allowed_in": "infrared", "gruneisen_parameter": null, "slope_cm-1_per_GPa": null, "kinetic_energy_and_motion": "Ge 35%, Ba 33%, Ni 33%"}, {"frequency_cm-1": 49, "symmetry": "B1g", "allowed_in": "Raman", "gruneisen_parameter": null, "slope_cm-1_per_GPa": null, "kinetic_energy_and_motion": "Ba 96%"}, {"frequency_cm-1": 51, "symmetry": "Ag", "allowed_in": "Raman", "gruneisen_parameter": -0.2, "slope_cm-1_per_GPa": -0.3, "kinetic_energy_and_motion": "Ba 57%, Ge 35%"}, {"frequency_cm-1": 56, "symmetry": "Au", "allowed_in": "neither Raman nor infrared", "gruneisen_parameter": 2.4, "slope_cm-1_per_GPa": 3.0, "kinetic_energy_and_motion": "Ge 47%, Ni 43%"}, {"frequency_cm-1": 67, "symmetry": "B3u", "allowed_in": "infrared", "gruneisen_parameter": 1.3, "slope_cm-1_per_GPa": 1.9, "kinetic_energy_and_motion": "Ba 56%, Ge 23%, Ni 20%"}, {"frequency_cm-1": 67, "symmetry": "B2g", "allowed_in": "Raman", "gruneisen_parameter": 1.5, "slope_cm-1_per_GPa": 2.3, "kinetic_energy_and_motion": "Ba 65%, Ni 20%"}, {"frequency_cm-1": 72, "symmetry": "B2u", "allowed_in": "infrared", "gruneisen_parameter": 2.5, "slope_cm-1_per_GPa": 4.0, "kinetic_energy_and_motion": "Ba 49%, Ni 26%, Ge 25%"}, {"frequency_cm-1": 79, "symmetry": "B3u", "allowed_in": "infrared", "gruneisen_parameter": 2.4, "slope_cm-1_per_GPa": 4.2, "kinetic_energy_and_motion": "Ba 46%, Ge 30%, Ni 24%"}, {"frequency_cm-1": 79, "symmetry": "Ag", "allowed_in": "Raman", "gruneisen_parameter": 1.7, "slope_cm-1_per_GPa": 2.9, "kinetic_energy_and_motion": "Ba 68%, Ge 31%"}, {"frequency_cm-1": 85, "symmetry": "B2g", "allowed_in": "Raman", "gruneisen_parameter": 1.0, "slope_cm-1_per_GPa": 1.9, "kinetic_energy_and_motion": "Ba 60%, Ge 39%"}, {"frequency_cm-1": 89, "symmetry": "B1u", "allowed_in": "infrared", "gruneisen_parameter": 2.3, "slope_cm-1_per_GPa": 4.5, "kinetic_energy_and_motion": "Ba 53%, Ni 24%, Ge 23%"}, {"frequency_cm-1": 93, "symmetry": "B2g", "allowed_in": "Raman", "gruneisen_parameter": 2.5, "slope_cm-1_per_GPa": 5.2, "kinetic_energy_and_motion": "Ba 62%, Ge 37%"}, {"frequency_cm-1": 97, "symmetry": "Ag", "allowed_in": "Raman", "gruneisen_parameter": 2.1, "slope_cm-1_per_GPa": 4.6, "kinetic_energy_and_motion": "Ba 70%, Ge 24%"}, {"frequency_cm-1": 105, "symmetry": "B3u", "allowed_in": "infrared", "gruneisen_parameter": 1.7, "slope_cm-1_per_GPa": 3.9, "kinetic_energy_and_motion": "Ge 50%, Ba 42%"}, {"frequency_cm-1": 109, "symmetry": "B1u", "allowed_in": "infrared", "gruneisen_parameter": 2.1, "slope_cm-1_per_GPa": 5.1, "kinetic_energy_and_motion": "Ba 53%, Ge 44%"}, {"frequency_cm-1": 125, "symmetry": "B3g", "allowed_in": "Raman", "gruneisen_parameter": 1.2, "slope_cm-1_per_GPa": 3.4, "kinetic_energy_and_motion": "Ge 67%, Ni 33%"}, {"frequency_cm-1": 126, "symmetry": "B1g", "allowed_in": "Raman", "gruneisen_parameter": 1.2, "slope_cm-1_per_GPa": 3.5, "kinetic_energy_and_motion": "Ge 64%, Ni 32%"}, {"frequency_cm-1": 126, "symmetry": "B3u", "allowed_in": "infrared", "gruneisen_parameter": 0.8, "slope_cm-1_per_GPa": 2.3, "kinetic_energy_and_motion": "Ni 73%, Ge 23%"}, {"frequency_cm-1": 130, "symmetry": "Ag", "allowed_in": "Raman", "gruneisen_parameter": 0.8, "slope_cm-1_per_GPa": 2.4, "kinetic_energy_and_motion": "Ni 80%, Ge 18%"}, {"frequency_cm-1": 135, "symmetry": "B2g", "allowed_in": "Raman", "gruneisen_parameter": 0.8, "slope_cm-1_per_GPa": 2.5, "kinetic_energy_and_motion": "Ni 74%, Ge 16%"}, {"frequency_cm-1": 135, "symmetry": "B1u", "allowed_in": "infrared", "gruneisen_parameter": 0.8, "slope_cm-1_per_GPa": 2.4, "kinetic_energy_and_motion": "Ni 66%, Ge 25%"}, {"frequency_cm-1": 165, "symmetry": "B2g", "allowed_in": "Raman", "gruneisen_parameter": 0.8, "slope_cm-1_per_GPa": 3.1, "kinetic_energy_and_motion": "Ge 63%, Ni 36%"}, {"frequency_cm-1": 173, "symmetry": "Ag", "allowed_in": "Raman", "gruneisen_parameter": 0.84, "slope_cm-1_per_GPa": 3.3, "kinetic_energy_and_motion": "Ge 56%, Ni 43%"}, {"frequency_cm-1": 229, "symmetry": "B2g", "allowed_in": "Raman", "gruneisen_parameter": 0.6, "slope_cm-1_per_GPa": 3.1, "kinetic_energy_and_motion": "Ni 68%, Ge 31%; stretches Ni–Ge"}, {"frequency_cm-1": 235, "symmetry": "Ag", "allowed_in": "Raman", "gruneisen_parameter": 0.58, "slope_cm-1_per_GPa": 3.1, "kinetic_energy_and_motion": "Ni 63%, Ge 36%; stretches Ni–Ge"}, {"frequency_cm-1": 249, "symmetry": "B1u", "allowed_in": "infrared", "gruneisen_parameter": 0.58, "slope_cm-1_per_GPa": 3.3, "kinetic_energy_and_motion": "Ni 53%, Ge 47%; stretches Ni–Ge"}, {"frequency_cm-1": 252, "symmetry": "B3u", "allowed_in": "infrared", "gruneisen_parameter": 0.54, "slope_cm-1_per_GPa": 3.0, "kinetic_energy_and_motion": "Ni 53%, Ge 47%; stretches Ni–Ge"}, {"frequency_cm-1": 294, "symmetry": "B2u", "allowed_in": "infrared", "gruneisen_parameter": 0.65, "slope_cm-1_per_GPa": 4.3, "kinetic_energy_and_motion": "Ni 52%, Ge 48%; stretches Ni–Ge"}, {"frequency_cm-1": 294, "symmetry": "Au", "allowed_in": "neither Raman nor infrared", "gruneisen_parameter": 0.65, "slope_cm-1_per_GPa": 4.3, "kinetic_energy_and_motion": "Ni 52%, Ge 48%; stretches Ni–Ge"}, {"frequency_cm-1": 312, "symmetry": "B3g", "allowed_in": "Raman", "gruneisen_parameter": 0.8, "slope_cm-1_per_GPa": 5.6, "kinetic_energy_and_motion": "Ni 67%, Ge 33%; stretches Ni–Ge"}, {"frequency_cm-1": 313, "symmetry": "B1g", "allowed_in": "Raman", "gruneisen_parameter": 0.8, "slope_cm-1_per_GPa": 5.6, "kinetic_energy_and_motion": "Ni 67%, Ge 33%; stretches Ni–Ge"}], "bulk_modulus_GPa": 45, "percent_change_of_axes_for_1_percent_of_volume": {"a": 0.46, "b": 0.2, "c": 0.34}}, "structure": {"cell": {"a": 6.014, "b": 4.175, "c": 12.05}, "sites": [["Ba", "4c", 0.1184, 0.25, 0.1484], ["Ni", "4c", 0.0944, 0.25, 0.4594], ["Ge", "4c", 0.3716, 0.25, 0.8811]], "relaxed_in": "r²SCAN", "starting_structure": "a measured one from the Crystallography Open Database"}, "ground_state": {"method": "r²SCAN", "program": "dft", "energy_above_hull_meV_per_atom": 0, "magnetic_order": "none"}, "notes_on_the_results": {"notes": ["If it's really a metal, free electrons largely hide the infrared lines.", "A separate calculation of its harmonic spectrum, by frozen waves, found no imaginary mode at its own wavevectors."]}, "run_times": {"this_property": ["r²SCAN relaxation in a fixed cell, 6 runs (12 atoms, 288 k-points): from 18 s to 26 s (both of those: 4 steps) on 16 vCPUs, summing to 2.2 min.", "r²SCAN DFPT Γ-point phonons with their ground state, 3 runs (12 atoms, 288 k-points): 28 to 30 min each on 16 vCPUs (AMD EPYC), summing to 86 min.", "Together these used 23 vCPU-hours."]}}